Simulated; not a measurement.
{"step": "CH2OH* → CHOH* + H*", "face": "CsCl-type RuSi(110)", "about": "Part of a network of reactions for the thermal atomic layer deposition of RuSi on itself. The slab was cut from the crystal at rev-vdW-DF2's lattice (a = 2.931 Å), and is 6.3 Å thick, with its lowest 50% of atoms held and Ru and Si outermost. In rev-vdW-DF2 it had the lowest surface energy of 8 endings of 5 low-index faces that aren't polar, each in its smallest cell, at chemical potentials midway between those of the film's equilibria with its two neighbouring solids. In rev-vdW-DF2's tests of this slab with Cl, CO and an adatom, a finer k-mesh than the energies' moved an energy of adsorption by up to 0.03 eV (1.5%), a wider cell (where the site was the same) by 0.02 eV (1.1%), and more held layers by 0.04 eV (2.2%), where the percentages are of those energies' mean size. The film is taken to be this form of the crystal, though it may grow in another, or be amorphous.", "method": "Plane-wave PAW DFT in our DFT code. rev-vdW-DF2 made the structures and vibrations, from starts that learned potentials proposed, and r²SCAN+rVV10, optB88-vdW and RPBE are single points on those structures. optB88-vdW is close kin to rev-vdW-DF2, so their agreement shows little, and RPBE has no dispersion, so it binds large fragments too weakly. A star marks what is adsorbed. Each fragment is alone in its cell on a clean face, where a film that grows is crowded and rough. Energies are electronic, with no zero-point energy unless they say so. The slab is Ru32Si32, with its lowest 32 atoms held, in a cell of 0.97 nm² by 22.5 Å, with a dipole correction. Its k-mesh is 2×2 shifted for structures and 3×3 for energies, which are extrapolated from a Gaussian smearing of 0.2 eV. Each energy had a search for lower electronic states. rev-vdW-DF2's also tested for a magnet, and the other methods have spin only where it found one. Wavenumbers are with the slab held still, so by the reduced mass the stretch of a bond to one of its atoms is too low, by up to about half where that atom is much the lighter. Reactants and products are each at their lowest found, and apart, from runs that aren't among those timed here. Atoms count as bonded within 1.22 times the sum of their covalent radii plus 0.1 Å, and hollows of different stacking aren't told apart.", "search": "The learned potential PET-MAD began 18 scans and 40 guesses with the bonds half made, and refined the lowest, which it also tried at 24 other places. Another learned potential climbed from 32 copies of the lowest tops. DFT tried 4 of the lowest paths, and a lower one may exist. Moves between sites and conformers are taken to be faster than the step. One calculator jumped between all these structures, which is the likely cause of any warning on its trajectory's energy.", "known_errors": ["Against 15 barriers of small molecules on Ru, Rh, Ir and NiAl, derived from measurements (three are those of functionals that match molecular beams, one of them RPBE), the mean absolute error was 0.41 eV (46% of the mean size) in rev-vdW-DF2, 0.50 (55%) in r²SCAN+rVV10, 0.35 (39%) in optB88-vdW and 0.16 (18%) in RPBE. On average rev-vdW-DF2 put the 7 from the gas 0.56 eV (77%) too low, the 5 splittings on the surface 0.29 eV (31%) too low and the 3 recombinations 0.28 eV (22%) too high. In rev-vdW-DF2, 29 differences between them of over 0.2 eV (0.87 on average) were 58% off, and 86% had the right sign. So rev-vdW-DF2 missed our pass mark (0.2 eV and 25%, with differences under 50% off and 85% right in sign). RPBE met it. Trends between faces are barely tested. No measured case had a halogen, a precursor or a large ligand, or was on Mo or a silicide.", "A random 162 steps were searched again on PET-MAD alone, about three times as hard and from another seed. In rev-vdW-DF2 its top was over 0.1 eV lower (about 14% of a typical barrier) in 24, and that much higher in 11. Only 10 of the lower ones were converged saddles that lead to the products, and those were at most 0.5 eV lower.", "As a test of the program alone, VASP made r²SCAN+rVV10 single points on the same structures for 1099 steps of smaller fragments without spin. Its barriers differed from our DFT code's by a mean 0.004 eV (0.6% of their mean size), and by at most 0.03."], "outcome": "The top is a saddle that was converged on DFT's forces, with a negative curvature along its mode. DFT relaxations from its two sides gave the structures before and after it. Those could stop at 0.05 eV/Å, so either may be a shelf and no true minimum.", "top_above_the_reactants_eV": {"rev-vdW-DF2": 0.66, "r²SCAN+rVV10": 0.74, "optB88-vdW": 0.72, "RPBE": 0.63, "range": "0.11 eV, 16% of their mean size (0.08 eV without RPBE)"}, "reaction_energy_eV": {"rev-vdW-DF2": 0.09, "r²SCAN+rVV10": 0.13, "optB88-vdW": 0.13, "RPBE": 0.04, "range": "0.09 eV, of values near zero (0.04 eV without RPBE)", "signs": "agree"}, "rates": {"about": "By transition-state theory, at kT/h over the highest in free energy of the top and the two sides, with no tunnelling, diffusion or count of equivalent paths. Where two fragments meet, a constant is per site, and is to be multiplied by both coverages. The adsorbate's atoms vibrate harmonically on a rigid slab, with imaginary modes and those under 50 cm⁻¹ raised to that, which understates the entropy of what is loosely bound.", "°C": [200, 300, 400], "forward": {"rev-vdW-DF2_zero_point_change_to_the_top_eV": -0.15, "rev-vdW-DF2_prefactor_over_the_top_at_300_°C_per_s": "8.9e+12", "log10_rate_constant_per_s": {"rev-vdW-DF2": [7.5, 8.5, 9.2], "r²SCAN+rVV10": [6.6, 7.7, 8.6], "optB88-vdW": [6.8, 8.0, 8.7], "RPBE": [7.8, 8.8, 9.4], "range": [1.2, 1.1, 0.8], "range_without_RPBE": [0.9, 0.8, 0.6]}}, "backward": {"rev-vdW-DF2_zero_point_change_to_the_top_eV": -0.01, "rev-vdW-DF2_prefactor_over_the_top_at_300_°C_per_s": "2.3e+12", "log10_rate_constant_per_s": {"rev-vdW-DF2": [6.4, 7.5, 8.2], "r²SCAN+rVV10": [6.0, 7.1, 7.9], "optB88-vdW": [6.3, 7.3, 8.1], "RPBE": [6.2, 7.3, 8.1], "range": [0.4, 0.4, 0.3], "range_without_RPBE": [0.4, 0.4, 0.3]}}}, "in_rev-vdW-DF2": {"apart": {"CH2OH*": "C to 1 Ru; O to 1 Ru", "CHOH*": "C to 1 Ru", "H*": "H to 1 Ru"}, "along_the_path": {"before": {"eV_against_the_top_on_the_structures_mesh": -0.51, "parting_C1–H3_Å": 1.1, "bonded": "C to 1 Ru"}, "top": {"eV_against_the_top_on_the_structures_mesh": 0.0, "parting_C1–H3_Å": 1.61, "bonded": "C to 1 Ru; H to 1 Ru"}, "after": {"eV_against_the_top_on_the_structures_mesh": -0.44, "parting_C1–H3_Å": 2.98, "bonded": "C to 1 Ru; H to 1 Ru"}}, "at_the_top": {"bonds_to_the_slab_Å": {"C1–Ru(s)": [2.07], "H3–Ru(s)": [1.74]}, "own_bonds_Å": {"C1–H2": 1.1, "C1–O4": 1.34, "O4–H5": 0.98}, "bader_charge_e": -0.16, "bader_charges_e": {"C1": 0.43, "H2": 0.07, "H3": -0.13, "O4": -1.07, "H5": 0.55}, "work_function_eV": {"clean": 5.14, "with_it": 5.01}, "d_band_centre_of_the_bonded_atoms_when_clean_eV": -1.33, "largest_move_of_a_slab_atom_Å": 0.17, "wavenumbers_cm-1": "722i 83 119 260 299 495 575 653 961 1154 1196 1373 1529 2990 3454", "structure_Å": "C1 0.00 0.00 1.93; H2 -0.66 0.68 2.50; H3 0.91 1.28 1.60; O4 0.73 -0.69 2.83; H5 1.23 -1.40 2.37; Ru(s) -0.44 -0.61 0.00; Ru(s) 1.21 1.71 -0.06"}}, "run_times": ["a search for a fragment's poses with the learned potential PET-MAD (69 atoms): 148 s on 16 vCPUs (AMD EPYC).", "a search for a step's saddles with the learned potential PET-MAD (69 atoms): 505 s on 16 vCPUs (AMD EPYC).", "rev-vdW-DF2 search for a saddle and its ends in our DFT code, with the learned potential PET-MAD choosing the steps, 2 runs (69 atoms): 219 to 577 s each on 16 vCPUs (AMD EPYC).", "rev-vdW-DF2 relaxation of a slab in our DFT code (64 atoms): 22 s on 16 vCPUs (AMD EPYC).", "rev-vdW-DF2 single point on a slab in our DFT code, with a search for lower electronic states, 3 runs (64 to 69 atoms): 13 to 239 s each on 16 vCPUs (AMD EPYC).", "r²SCAN+rVV10 single point on a slab in our DFT code, with a search for lower electronic states, 2 runs (64 to 69 atoms): 57 to 145 s each on 16 vCPUs (AMD EPYC).", "optB88-vdW single point on a slab in our DFT code, with a search for lower electronic states, 2 runs (64 to 69 atoms): 25 to 37 s each on 16 vCPUs (AMD EPYC).", "RPBE single point on a slab in our DFT code, with a search for lower electronic states, 2 runs (64 to 69 atoms): 15 to 44 s each on 16 vCPUs (AMD EPYC).", "searches for saddles and their ends with a learned potential, and not DFT (69 atoms): 27 s on one shared H100.", "rev-vdW-DF2 force constants of an adsorbate by finite differences in our DFT code (69 atoms): 456 s on 16 vCPUs (AMD EPYC)."]}